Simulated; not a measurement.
{"formula": "Mo2Pd3Pt2", "space_group": "C2/m", "property": "Bader charges", "method": {"name": "r²SCAN, with Bader's analysis of the density", "program": "our DFT code", "known_error": "In our tests on over 100 crystals, our DFT code's and VASP's mean charges of an element differed by 0.01 e in the median, and by about 0.3 e at most, in perchlorates, where our DFT code's match a calculation with all the electrons."}, "notes": ["Sites are numbered by element in the order of the structure's list, and are given only where an element's atoms differ by 0.05 e or more.", "A Bader charge is not an oxidation state: in a salt it's usually smaller, and in an alloy it also counts how the atoms share the space.", "Our own script averages the atoms' charges, and gives any maximum of the density on a bond between two like atoms of a non-metal or metalloid to those atoms.", "Electrons between the atoms, as in an electride, count as an atom's unless the density has a maximum there.", "The values leave out spin–orbit coupling."], "values": {"mean_charges_e": {"Mo": 0.93, "Pd": -0.22, "Pt": -0.6}, "charges_of_unlike_sites_e": {"Pd1": -0.32, "Pd2": -0.17}, "mean_basin_volumes_Å3": {"Mo": 13.2, "Pd": 14.8, "Pt": 17.3}}, "structure": {"cell": {"a": 8.854, "b": 3.875, "c": 6.184, "beta": 97.3}, "sites": [["Mo", "4i", 0.2801, 0, 0.8616], ["Pd", "2a", 0, 0, 0], ["Pd", "4i", 0.1443, 0, 0.4319], ["Pt", "4i", 0.4271, 0, 0.2746]], "relaxed_in": "r²SCAN", "starting_structure": "a calculated one from the Alexandria database"}, "ground_state": {"method": "r²SCAN", "program": "our DFT code", "energy_above_hull_meV_per_atom": 66, "magnetic_order": "none"}, "run_times": {"this_property": ["Our DFT code, r²SCAN single point with Bader charges (7 atoms, 864 k-points): 22 s on 16 vCPUs (Intel Xeon)."]}}